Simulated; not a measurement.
{"formula": "SiC", "space_group": "P6_3mc", "property": "point defect", "of": {"defect": "Co on Si's site", "site": ["Si", "2b", "1/3", "2/3", 0.1668]}, "method": {"name": "r²SCAN supercell at one k-point, searched from several starting structures in PBEsol, corrected for its size, and set against HSE06's band edges, with the energies of the states that are stable or nearly so from a larger supercell of 228 atoms", "program": "VASP 6.6.1, with our DFT code for the band edges and the permittivity, and pydefect 0.10.1 for the correction", "known_error": "Twenty-nine levels of Ti to Cu, nearly all in tetrahedral semiconductors, were 0.2 eV from measured ones on average, but both in gaps of over 3.5 eV were 0.8 too high; formation energies were 0.5 eV off for Schottky and Frenkel pairs, nearly all in halides, and a like calculation of neutral oxygen vacancies was 0.8 eV off; those tests had no larger supercell."}, "notes": ["Where Co has a partly filled d or f shell, its levels are less sure, since r²SCAN misplaces such a shell.", "Only the nearest neighbours are listed, so longer bonds may be left out. An element's sites are numbered in the order in which the structure lists them. HSE06 often makes so wide a gap too narrow, by a few tenths of an eV or, in the widest, by over 2 eV, so levels may lie further from one edge or both than is given, and one just inside the true gap may be missed. The edges' error also passes into the formation energies of charged states, and of those with a shallow or localised carrier.", "The remaining notes are on the crystal's structure and ground state.", "The gap in r²SCAN is typically 20 to 30% too narrow, by our tests."], "caution": "The crystal's structure or ground state is in some doubt; see the notes after the results.", "values": {"host_band_gap_eV": 2.92, "stable_charges": [1, 0, -1, -2], "transition_levels": [{"charges": "+1/0", "above_valence_band_eV": 1.34, "below_conduction_band_eV": 1.57}, {"charges": "0/-1", "above_valence_band_eV": 1.81, "below_conduction_band_eV": 1.11}, {"charges": "-1/-2", "above_valence_band_eV": 2.28, "below_conduction_band_eV": 0.63}], "formation_energy_with_fermi_level_at_valence_band_top_eV": {"+1": 2.43, "0": 3.77, "-1": 5.58, "-2": 7.86}, "formation_energy_with_fermi_level_in_mid_gap_eV": 3.77, "growth_for_these_energies": {"favours_the_defect": "most", "chemical_potentials_from_elements_at_0_K_eV": {"Co": -0.36, "Si": -0.6}, "in_equilibrium_with": ["elemental C", "solid CoSi from the Materials Project"]}, "unpaired_electrons": {"+1": 0, "0": 1, "-1": 2, "-2": 3}, "capture_of_a_carrier": {"charge_before": 1, "captures": "electron", "zero_phonon_line_eV": 1.57, "relaxation_energy_eV": 0.34, "mean_phonon_energy_meV": 85, "huang_rhys_factor": 4.0, "classical_barrier_to_nonradiative_capture_eV": 1.11, "emission_peak_if_radiative_eV": 1.23, "emission_width_at_300_K_eV": 0.42}}, "structure": {"cell": {"a": 3.078, "c": 15.106}, "sites": [["Si", "2a", 0, 0, 0], ["Si", "2b", "1/3", "2/3", 0.1668], ["Si", "2b", "1/3", "2/3", 0.8333], ["C", "2a", 0, 0, 0.3746], ["C", "2b", "1/3", "2/3", 0.0418], ["C", "2b", "1/3", "2/3", 0.7083]], "relaxed_in": "r²SCAN", "starting_structure": "a measured one from the Crystallography Open Database"}, "ground_state": {"method": "r²SCAN", "program": "our DFT code", "energy_above_hull_meV_per_atom": 0, "magnetic_order": "none"}, "notes_on_the_results": {"notes": ["Charges from +1 to −3 were calculated, in a supercell of 108 atoms whose images lie 9.2 Å apart. There, at one mean-value k-point, away from Γ, VASP relaxed 72 defect structures with PBEsol, and then, with r²SCAN, the best at each charge that the defect held. A relaxation stops, often at its first step in the second functional, once it is predicted to gain under 4 meV more in the first or 8 meV in the second, and that gain is counted. One that runs out of steps may have up to 50 meV left. The size correction (after Kumagai and Oba) uses a static permittivity of 9.8 to 10.2 by axis. Each of three sites of Si had its own search through the charges. The numbers here are for the site Si2, on which the defect costs least in r²SCAN, to within 0.05 eV, at a charge of 0.", "Aligned by the mean electrostatic potential, HSE06's valence-band top lies 0.49 eV below r²SCAN's, and its conduction-band bottom 0.03 eV above r²SCAN's, whose gap is 2.40 eV with the supercell's settings. Unless it is said below, a deep level stays put while those edges move, so its depth changes by that edge's shift.", "With r²SCAN, VASP also relaxed the states that are stable or nearly so in a larger supercell, of 228 atoms whose images lie 13.4 Å apart, and corrected them likewise. That changed their energies by +0.12 eV at +1, +0.18 eV at 0, +0.22 eV at −1 and −0.01 eV at −2. The results include those changes, while the structures, the relaxation that follows a capture and any other state's energy are the first cell's. Counting from the valence-band top, the first cell alone gave (+1/0) at 1.28 eV; (0/−1) at 1.77 eV; (−1/−2) at 2.52 eV. A still larger cell might move (−1/−2) and the formation energy by up to as much again, either way.", "At a charge of −1, with two unpaired electrons and 87% of the atoms' spin on one Co, it has 4 C at 1.94 to 1.98 Å, where Si had 4 C at 1.89 Å. At a charge of −2, with three unpaired electrons and 88% of the atoms' spin on one Co, it has 4 C at 1.98 to 2.01 Å, where Si had 4 C at 1.89 Å. At a charge of 0, with one unpaired electron and 86% of the atoms' spin on one Co, it has 4 C at 1.92 Å, where Si had 4 C at 1.89 Å. At a charge of +1, it has 4 C at 1.89 Å, where Si had 4 C at 1.89 Å.", "At a charge of +1 the defect can capture an electron from the conduction-band bottom, which frees 1.57 eV. The atoms then move, by 0.8 amu^½ Å in mass-weighted distance, and give 0.34 eV to phonons, so the emission peaks at 1.23 eV. Of that relaxation, 0.08 eV is the correction for the cell's size, mostly for the ions' polarisation beyond it. The motion and its forces are only those within the cell. By the forces that set off that motion, the phonons' mean energy is 85 meV, and so the Huang–Rhys factor is 4.0. That makes the band 0.40 eV wide at half its height in the cold, and 0.42 eV at 300 K. The two states' parabolas cross 1.1 eV up, which is the classical barrier to capture without light. Any error in HSE06's gap passes into these energies. Stiff modes rule the phonons' mean energy, so the Huang–Rhys factor is a lower bound. This isn't the light of a transition within Co's own d or f shells, which wasn't calculated. In our tests in GaN, this method's emission peaks were 0.15 to 0.9 eV too low.", "The levels on the other sites are only for information, and are from r²SCAN's energies in the first supercell, counted from HSE06's valence-band top. On Si1 it costs 0.03 eV more in mid-gap, and has (+1/0) at 1.25 eV; (0/−1) at 1.74 eV; (−1/−2) at 2.48 eV. On Si3 it costs 0.06 eV more in mid-gap, and has (+1/0) at 1.25 eV; (0/−1) at 1.83 eV; (−1/−2) at 2.49 eV.", "The remaining notes are on the crystal's structure and ground state.", "One structure of this formula that might lie lower, SiC (a second form in space group R3m, with 98 atoms in its primitive cell), went uncalculated, so the energy above the hull may be too low."]}, "run_times": {"this_property": ["Our DFT code, r²SCAN single point (12 atoms, 128 k-points): 3 s on 4 vCPUs (AMD EPYC).", "Our DFT code, HSE06 single point (12 atoms, 128 k-points): 12 s on 16 vCPUs (AMD EPYC).", "Our DFT code, r²SCAN single point with band energies (12 atoms, 200 k-points, bands at 4 k-points): 6 s on 4 vCPUs (AMD EPYC).", "Our DFT code, r²SCAN DFPT Γ-point phonons, permittivity and Born charges with their ground state (12 atoms, 128 k-points, 128-point k-mesh for the density and further k-points of its own for the field's response): 23 s on 16 vCPUs (AMD EPYC).", "pydefect, finite-size charge corrections, 85 runs: 2 to 5 s each on 4 vCPUs, summing to 4.6 min.", "Its runs, timed or not, include those on the perfect crystal, and any on an element, but not those behind its hull of competing phases."]}}